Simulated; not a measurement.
{"formula": "PdIn", "space_group": "Pm-3m", "property": "sound speeds, the Debye temperature, and rough estimates of the thermal conductivity", "method": {"name": "Christoffel's equation for sound, starting from the crystal as relaxed in PBE", "program": "dft", "run_in": "PBE", "by_quantity": ["Debye temperature, longitudinal speed of sound, transverse speed of sound: PBE, from the elastic constants"], "in_general": "The elastic constants, from strained cells in the ground state's own method, give the speeds and the Debye temperature. Cahill's model gives the conductivity of a glass, and Slack's formula a rough one for the crystal, with no scattering calculated and the anharmonicity guessed from Poisson's ratio. In our test on 51 measured crystals, with r²SCAN's elastic constants, Slack's was typically off by a factor of 2.6, either way. The ground state's own program gives the stresses. Our own scripts fit the elastic constants to them, and apply the published formulas."}, "structure": {"cell": {"a": 3.305}, "sites": [["Pd", "1a", 0, 0, 0], ["In", "1b", 0.5, 0.5, 0.5]], "relaxed_in": "PBE", "starting_structure": "a calculated one from the Materials Project"}, "values": {"longitudinal_sound_speed_of_a_polycrystal_in_km/s": 3.81, "shear_sound_speed_of_a_polycrystal_in_km/s": 1.66, "Debye_mean_of_the_sound_speeds_in_km/s": 1.85, "highest_sound_speed_in_any_direction_in_km/s": 4.07, "lowest_sound_speed_in_any_direction_in_km/s": 1.19, "acoustic_impedance_of_a_polycrystal_in_MRayl": 38.7, "Debye_temperature_from_the_elastic_constants_in_K": 209, "least_lattice_thermal_conductivity_at_300_K_by_Cahill's_model_in_W/(m_K)": 0.55, "lattice_thermal_conductivity_at_300_K_by_Slack's_formula_in_W/(m_K)": null}, "notes_on_the_results": {"notes": ["Sound, from the elastic constants by the DFT code's PBE: in a polycrystal 3.81 km/s lengthwise and 1.66 in shear, from a bulk modulus of 110 GPa, a shear modulus of 28.0 GPa and a density of 10.17 g/cm³. Its acoustic impedance is 38.7 MRayl.", "The three waves' speeds in km/s are 3.56, 2.08 and 2.08 along a. Over all directions they range from 1.19 to 4.07.", "Debye temperature: 209 K, from a mean speed of 1.85 km/s, which is over the single crystal's directions and weights the slowest waves most.", "Cahill's model gives 0.55 W/(m K) at 300 K for the conductivity that its lattice would have as a glass, which is roughly the least that it could have.", "In PBE it is a metal, whose electrons carry and scatter heat, so Slack's estimate is left out."]}, "run_times": {"this_calculation": ["PBE relaxation in a fixed cell for the elastic constants, 2 runs (2 atoms, 25×25×25 k-mesh, 1 step): 5 to 8 s each on 16 vCPUs."]}}